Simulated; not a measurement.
{"property": "hyperfine couplings of a paramagnetic defect, as ESR and ENDOR would see them", "host": "wurtzite ZnO", "formula": "ZnO", "defect": "Mn on a site of Zn", "symbol": "Mn_Zn", "charge": 1, "spin_S": "2", "method": "Every coupling is calculated by DFT, and not measured, in the plane-wave PAW program VASP 6.6.1 (a patched build), with the tensors as in Szász, Hornos, Marsman and Gali (Phys. Rev. B 88, 075202). Each is under its method's name: the screened hybrid HSE06; DD-PBE0, an unscreened hybrid with a share of 1/ε∞ = 0.229 of exact exchange (with ε∞ from r²SCAN in our DFT code); the meta-GGA r²SCAN; or the GGA PBEsol. With less exact exchange a trapped carrier tends to spread further. The cell has 140 sites, on r²SCAN's lattice from our DFT code, with the Γ point alone, a cutoff of 400 eV and the PAW files Mn_pv, O and Zn_GW. The starting structure and the spin came from an earlier search over sites, shapes and spins, in r²SCAN and HSE06 in our DFT code. HSE06 relaxed it at that spin, aiming at forces under 0.05 eV/Å. Each method was then made self-consistent at that one structure and spin, from HSE06's orbitals. To show the one k-point's error, which is probably smaller in the hybrids, PBEsol was also run on a 2×2×2 Monkhorst–Pack mesh. The contact term includes VASP's perturbative term for the core's polarisation at Mn and O, which VASP finds with a GGA's potential in every method. It leaves out the frozen core's polarisation at Zn. No zero-field splitting is given, since this method can't give one for spins on heavier atoms or on separate anions. The calculation is scalar-relativistic, with no spin–orbit coupling, and so has no g shift and no orbital term. It has no vibrations either. Nuclear spins, moments and abundances are from EasySpin's table, after Stone (IAEA INDC(NDS)-0658 and 0650). For Zn the quadrupole moment is from Stone's later table (INDC(NDS)-0833).", "lab_check": "For transition-metal guests' own nuclei, the method missed its check against 28 measured couplings: HSE06's median error in a coupling's size was 39%, with 8 within 30%. DD-PBE0's was 39%, r²SCAN's 51% and PBEsol's 48%. Even the 16 d³ and d⁵ ions of V to Fe, which have little orbital moment, were all too small in size in HSE06, by 30 to 57%. The 5 d⁷ and d⁸ ions of Co, Ni and Cu, whose orbital term is left out, were all too large, by 15 to 216%. For nuclei other than transition-metal guests' own, the method passed its check against 73 measured couplings of 45 centres: HSE06's median error in a coupling's size was 7%, with 65 within 30%. DD-PBE0's was 7%, r²SCAN's 10% and PBEsol's 19%. HSE06's median error in 16 measured quadrupole couplings' sizes was 8%, and 58 of 71 centres had the point group of their source's model. Signs weren't checked, and many of the measured values were read from abstracts or from others' tables. Another 8 measured centres have no finished calculation.", "known_error": "In tests in HSE06 on a few centres, the largest coupling of the atom with the most spin changed by up to 7% in a cell twice as large (5 centres, in SiC, AlN, Si₃N₄ and HfO₂), by up to 3% with a higher cutoff and finer grids (9 centres), and by under 1% when relaxed further (10). In the first two of those tests, weaker couplings changed by up to 11% and 6%. All of those were at the Γ point. For five more centres in smaller cells of InGaZnO₄, In₂O₃ and ZnO, three of them at a mean-value point, the higher cutoff and finer grids changed none by over 4%. In narrower gaps the spin reaches further, and the errors are larger: for Se⁺ in Si, in PBEsol, 512 sites on a mesh changed the nearest Si's coupling by about 20%, and a weaker one by over a factor of two. Each PAW file was tested on a few small radicals or free ions, against all-electron X2C in PySCF in the same functional, with the coupling's operator by our own code. Each isotope below has VASP's error in a for the worst test with s-like spin, and for the worst with pure p or d spin, whose a comes from polarisation alone, where there was such a test. Those errors are percentages of the all-electron HSE06 value, and a positive one lies on the side away from zero. With p or d spin, much of r²SCAN's and PBEsol's difference from HSE06 in a is this error in the core's treatment, so b and the atoms' spins compare the functionals more fairly. The field gradients weren't tested in that way. Quadrupole couplings of B, Zn, Ga, Ge and In may be somewhat off. Searching 47 defects again, with three times the random moves, found a state that was over 0.1 eV lower at 5 of their 154 stable charges (3%), all in oxides.", "definitions": "Couplings are for H = S·A·I, with the state's whole spin S, and include the sign of the isotope's magnetic moment. The isotropic part a is the contact term. The axial part b is half of the dipolar principal value of largest size, so an axial tensor has a + 2b along its axis and a − b across it. At g = 2, 28.0 MHz splits a line by 1 mT. Vzz is the electric field gradient's principal value of largest size, and η is |Vxx − Vyy|/|Vzz|. In the methods other than HSE06, b and Vzz are from the principal values whose axes lie nearest to HSE06's. An atom's spin is the net spin, in electrons, of all the space that is nearer to it than to any other atom, so a vacancy's is shared among its neighbours. The parts by angular momentum are those within its PAW sphere, which misses much of a diffuse orbital and can take in some of a neighbour's. Places are in Å from the defect's middle. They and the axes are in the Cartesian frame of the primitive cell below. A small v is a vacancy.", "notes": ["Spin lies in the d shell of Mn. Except in high-spin d⁵ and octahedral d³, the missing orbital term can change its couplings by up to a factor of three, or even their sign."], "structure_in_HSE06": {"in_words": "One Mn lies on a 4-fold site of Zn, with 4 O at 1.88 to 1.94 Å.", "atoms_as_element_x_y_z_spin": ["Mn 0.00 0.00 0.00 3.74", "O 1.62 0.79 -0.52 0.05", "O -1.63 0.79 -0.53 0.05", "O 0.00 0.04 1.90 0.04", "O 0.00 -1.83 -0.65 0.07"]}, "spin_on_all_atoms_by_element": {"HSE06": {"Mn": 3.74, "O": 0.22, "Zn": 0.04}, "DD-PBE0": {"Mn": 3.72, "O": 0.23, "Zn": 0.04}, "r²SCAN": {"Mn": 3.7, "O": 0.25, "Zn": 0.05}, "PBEsol": {"Mn": 3.58, "O": 0.35, "Zn": 0.08}, "PBEsol on the mesh": {"Mn": 3.57, "O": 0.34, "Zn": 0.09}}, "isotopes": {"⁵⁵Mn": {"I": "5/2", "γ/2π_MHz/T": 10.529, "Q_barn": 0.33, "natural_abundance_percent": 100.0, "tests_on_radicals": {"with pure d spin": {"all_electron_a_in_HSE06_MHz": -291, "VASP's_error_percent": {"HSE06": -9, "r²SCAN": 13, "PBEsol": 0}}}}, "¹⁷O": {"I": "5/2", "γ/2π_MHz/T": -5.774, "Q_barn": -0.0256, "natural_abundance_percent": 0.038, "tests_on_radicals": {"with s-like spin": {"all_electron_a_in_HSE06_MHz": -275, "VASP's_error_percent": {"HSE06": 3, "r²SCAN": 15, "PBEsol": 6}}, "with pure p spin": {"all_electron_a_in_HSE06_MHz": -58.8, "VASP's_error_percent": {"HSE06": 5, "r²SCAN": 69, "PBEsol": 19}}, "VASP's_error_in_b_in_HSE06_percent": 2}}, "⁶⁷Zn": {"I": "5/2", "γ/2π_MHz/T": 2.669, "Q_barn": 0.122, "natural_abundance_percent": 4.1, "tests_on_radicals": {"with s-like spin": {"all_electron_a_in_HSE06_MHz": 577, "VASP's_error_percent": {"HSE06": -2, "r²SCAN": -1, "PBEsol": 0}}, "VASP's_error_in_b_in_HSE06_percent": 3}}}, "about_the_shells": "No symmetry was imposed on the runs. The approximate point group has those of the crystal's operations that keep the nearby atoms within 0.07 Å (0.2 Å in a flexible network, if its bonds match), and the main spins and their couplings within 15%, in HSE06 or on a mesh if one was run. Spins and tensors are averaged over it, since the supercell and its k-point often have less symmetry than the defect. Where they split like nuclei by more than that, the group found is too low. A shell is the nuclei of one element that lie about as far from the defect's middle and whose principal values match within about 5% of the largest, by symmetry or by chance. Its values are their mean, and its place, neighbours and axis are those of one of them. Only the defect's own atoms, those with the most spin and the most strongly coupled are given, and none that lies nearly as close to the defect's image in the next cell. The values are for one frozen structure, whose spin can be gathered on fewer atoms than ESR finds. A real centre that hops or tunnels between like distortions shows their average, and one on another of the host's sites may differ.", "approximate_point_group": "Cs", "shells": [{"nucleus": "⁵⁵Mn", "count": 1, "role": "the defect's own and the one with the most spin in HSE06", "place_Å": "0.00 0.00 0.00", "neighbours": "4 O at 1.88 to 1.94 Å", "spin_on_each_atom": {"HSE06": 3.737, "DD-PBE0": 3.723, "r²SCAN": 3.701, "PBEsol": 3.576, "PBEsol on the mesh": 3.566}, "spin_in_its_sphere_in_HSE06": {"s": 0.02, "p": 0.048, "d": 3.614}, "isotropic_a_MHz": {"HSE06": -124, "DD-PBE0": -123, "r²SCAN": -102, "PBEsol": -105, "PBEsol on the mesh": -104}, "core's_part_of_a_in_HSE06_MHz": -234, "axial_b_MHz": {"HSE06": 25.3, "DD-PBE0": 25.2, "r²SCAN": 22.5, "PBEsol": 21.6, "PBEsol on the mesh": 21.5}, "principal_values_in_HSE06_MHz": [-159, -139, -73.1], "axis_of_b_in_HSE06": "0.00 0.92 -0.39", "quadrupole_coupling_eQVzz/h_MHz": {"HSE06": -57.7, "DD-PBE0": -56.8, "r²SCAN": -46.9, "PBEsol": -41.1, "PBEsol on the mesh": -40.8}, "η_in_HSE06": 0.04}, {"nucleus": "¹⁷O", "count": 1, "place_Å": "0.00 -1.83 -0.65", "from_the_nearest_atom_with_the_most_spin_Å": 1.94, "neighbours": "1 Mn at 1.94 Å and 3 Zn at 2.00 to 2.02 Å", "spin_on_each_atom": {"HSE06": 0.075, "DD-PBE0": 0.077, "r²SCAN": 0.08, "PBEsol": 0.094, "PBEsol on the mesh": 0.091}, "spin_in_its_sphere_in_HSE06": {"s": 0.004, "p": 0.044}, "isotropic_a_MHz": {"HSE06": -9.98, "DD-PBE0": -10.0, "r²SCAN": -12.4, "PBEsol": -9.9, "PBEsol on the mesh": -10.1}, "core's_part_of_a_in_HSE06_MHz": 1.96, "axial_b_MHz": {"HSE06": 1.87, "DD-PBE0": 1.87, "r²SCAN": 2.03, "PBEsol": 1.91, "PBEsol on the mesh": 1.83}, "principal_values_in_HSE06_MHz": [-13.1, -10.6, -6.24], "axis_of_b_in_HSE06": "0.00 0.78 -0.62", "quadrupole_coupling_eQVzz/h_MHz": {"HSE06": -1.18, "DD-PBE0": -1.18, "r²SCAN": -1.23, "PBEsol": -1.22, "PBEsol on the mesh": -1.18}, "η_in_HSE06": 0.35}, {"nucleus": "¹⁷O", "count": 2, "place_Å": "-1.63 0.79 -0.53", "from_the_nearest_atom_with_the_most_spin_Å": 1.89, "neighbours": "1 Mn at 1.89 Å and 3 Zn at 2.00 to 2.06 Å", "spin_on_each_atom": {"HSE06": 0.051, "DD-PBE0": 0.053, "r²SCAN": 0.06, "PBEsol": 0.08, "PBEsol on the mesh": 0.078}, "spin_in_its_sphere_in_HSE06": {"s": 0.003, "p": 0.021}, "isotropic_a_MHz": {"HSE06": -6.37, "DD-PBE0": -6.41, "r²SCAN": -8.72, "PBEsol": -6.58, "PBEsol on the mesh": -6.85}, "core's_part_of_a_in_HSE06_MHz": 1.08, "axial_b_MHz": {"HSE06": 3.13, "DD-PBE0": 3.11, "r²SCAN": 3.22, "PBEsol": 2.9, "PBEsol on the mesh": 2.83}, "principal_values_in_HSE06_MHz": [-10.3, -8.68, -0.11], "axis_of_b_in_HSE06": "-0.22 0.75 -0.62", "quadrupole_coupling_eQVzz/h_MHz": {"HSE06": -1.81, "DD-PBE0": -1.8, "r²SCAN": -1.79, "PBEsol": -1.64, "PBEsol on the mesh": -1.59}, "η_in_HSE06": 0.1}, {"nucleus": "¹⁷O", "count": 1, "place_Å": "0.00 0.04 1.90", "from_the_nearest_atom_with_the_most_spin_Å": 1.9, "neighbours": "1 Mn at 1.90 Å and 3 Zn at 2.02 to 2.07 Å", "spin_on_each_atom": {"HSE06": 0.042, "DD-PBE0": 0.045, "r²SCAN": 0.055, "PBEsol": 0.077, "PBEsol on the mesh": 0.074}, "spin_in_its_sphere_in_HSE06": {"s": 0.002, "p": 0.013}, "isotropic_a_MHz": {"HSE06": -5.87, "DD-PBE0": -5.94, "r²SCAN": -8.94, "PBEsol": -7.18, "PBEsol on the mesh": -7.39}, "core's_part_of_a_in_HSE06_MHz": 0.74, "axial_b_MHz": {"HSE06": 2.66, "DD-PBE0": 2.63, "r²SCAN": 2.59, "PBEsol": 2.26, "PBEsol on the mesh": 2.2}, "principal_values_in_HSE06_MHz": [-9.18, -7.88, -0.56], "axis_of_b_in_HSE06": "0.00 -0.54 0.84", "quadrupole_coupling_eQVzz/h_MHz": {"HSE06": -2.05, "DD-PBE0": -2.03, "r²SCAN": -1.89, "PBEsol": -1.72, "PBEsol on the mesh": -1.67}, "η_in_HSE06": 0.18}, {"nucleus": "⁶⁷Zn", "count": 2, "place_Å": "3.32 -0.10 0.06", "from_the_nearest_atom_with_the_most_spin_Å": 3.32, "neighbours": "4 O at 1.95 to 2.00 Å", "spin_on_each_atom": {"HSE06": 0.007, "DD-PBE0": 0.007, "r²SCAN": 0.008, "PBEsol": 0.011, "PBEsol on the mesh": 0.011}, "spin_in_its_sphere_in_HSE06": {"s": 0.002, "p": 0.003, "d": 0.002}, "isotropic_a_MHz": {"HSE06": 1.84, "DD-PBE0": 1.91, "r²SCAN": 2.6, "PBEsol": 3.25, "PBEsol on the mesh": 3.59}, "axial_b_MHz": {"HSE06": 0.21, "DD-PBE0": 0.21, "r²SCAN": 0.22, "PBEsol": 0.26, "PBEsol on the mesh": 0.26}, "principal_values_in_HSE06_MHz": [2.25, 1.72, 1.54], "axis_of_b_in_HSE06": "0.90 -0.37 0.25", "quadrupole_coupling_eQVzz/h_MHz": {"HSE06": 8.99, "DD-PBE0": 8.99, "r²SCAN": 8.71, "PBEsol": 8.73, "PBEsol on the mesh": 8.7}, "η_in_HSE06": 0.31}, {"nucleus": "⁶⁷Zn", "count": 2, "place_Å": "-1.66 0.91 2.65", "from_the_nearest_atom_with_the_most_spin_Å": 3.26, "neighbours": "4 O at 1.95 to 2.02 Å", "spin_on_each_atom": {"HSE06": 0.005, "DD-PBE0": 0.005, "r²SCAN": 0.006, "PBEsol": 0.009, "PBEsol on the mesh": 0.009}, "spin_in_its_sphere_in_HSE06": {"s": 0.002, "p": 0.002, "d": 0.001}, "isotropic_a_MHz": {"HSE06": 1.69, "DD-PBE0": 1.76, "r²SCAN": 2.5, "PBEsol": 3.18, "PBEsol on the mesh": 3.41}, "axial_b_MHz": {"HSE06": 0.2, "DD-PBE0": 0.2, "r²SCAN": 0.21, "PBEsol": 0.25, "PBEsol on the mesh": 0.24}, "principal_values_in_HSE06_MHz": [2.08, 1.54, 1.44], "axis_of_b_in_HSE06": "0.75 -0.37 -0.55", "quadrupole_coupling_eQVzz/h_MHz": {"HSE06": 8.52, "DD-PBE0": 8.53, "r²SCAN": 8.22, "PBEsol": 8.24, "PBEsol on the mesh": 8.23}, "η_in_HSE06": 0.25}, {"nucleus": "⁶⁷Zn", "count": 1, "place_Å": "0.00 -1.94 -2.65", "from_the_nearest_atom_with_the_most_spin_Å": 3.28, "neighbours": "4 O at 1.95 to 2.00 Å", "spin_on_each_atom": {"HSE06": 0.005, "DD-PBE0": 0.005, "r²SCAN": 0.006, "PBEsol": 0.008, "PBEsol on the mesh": 0.009}, "spin_in_its_sphere_in_HSE06": {"s": 0.001, "p": 0.002, "d": 0.001}, "isotropic_a_MHz": {"HSE06": 1.2, "DD-PBE0": 1.26, "r²SCAN": 1.79, "PBEsol": 2.35, "PBEsol on the mesh": 2.5}, "axial_b_MHz": {"HSE06": 0.18, "DD-PBE0": 0.18, "r²SCAN": 0.2, "PBEsol": 0.23, "PBEsol on the mesh": 0.23}, "principal_values_in_HSE06_MHz": [1.56, 1.08, 0.96], "axis_of_b_in_HSE06": "0.00 0.20 0.98", "quadrupole_coupling_eQVzz/h_MHz": {"HSE06": 9.09, "DD-PBE0": 9.09, "r²SCAN": 8.86, "PBEsol": 8.86, "PBEsol on the mesh": 8.85}, "η_in_HSE06": 0.24}, {"nucleus": "⁶⁷Zn", "count": 2, "place_Å": "1.62 -2.84 0.01", "from_the_nearest_atom_with_the_most_spin_Å": 3.27, "neighbours": "4 O at 1.96 to 2.02 Å", "spin_on_each_atom": {"HSE06": 0.003, "DD-PBE0": 0.003, "r²SCAN": 0.003, "PBEsol": 0.005, "PBEsol on the mesh": 0.005}, "spin_in_its_sphere_in_HSE06": {"s": 0.001, "p": 0.001}, "isotropic_a_MHz": {"HSE06": 1.02, "DD-PBE0": 1.07, "r²SCAN": 1.56, "PBEsol": 1.96, "PBEsol on the mesh": 2.15}, "axial_b_MHz": {"HSE06": 0.14, "DD-PBE0": 0.14, "r²SCAN": 0.14, "PBEsol": 0.16, "PBEsol on the mesh": 0.15}, "principal_values_in_HSE06_MHz": [1.3, 0.94, 0.8], "axis_of_b_in_HSE06": "-0.57 0.80 -0.18", "quadrupole_coupling_eQVzz/h_MHz": {"HSE06": 6.42, "DD-PBE0": 6.43, "r²SCAN": 6.38, "PBEsol": 6.49, "PBEsol on the mesh": 6.48}, "η_in_HSE06": 0.5}], "agreement_between_methods": {"about": "Each is against HSE06. The overlap is 1 − Σ|s − s′|/Σ(|s| + |s′|) over all atoms, and is 1 where their spins are the same. The counts and the mean are over the shells above that have a principal value of 5 MHz or more in HSE06, and the mean is of the changes' sizes, in the principal value whose axis lies nearest to that of HSE06's largest. DD-PBE0 has nearly HSE06's share of exact exchange in this host, so their agreement is little test.", "DD-PBE0": {"overlap_of_the_atoms'_spins": 1.0, "shells_with_the_same_sign_of_a": "4 of 4", "same_strongest_shell": true, "mean_change_in_the_largest_principal_value_percent": 0}, "r²SCAN": {"overlap_of_the_atoms'_spins": 0.99, "shells_with_the_same_sign_of_a": "4 of 4", "same_strongest_shell": true, "mean_change_in_the_largest_principal_value_percent": 24}, "PBEsol": {"overlap_of_the_atoms'_spins": 0.96, "shells_with_the_same_sign_of_a": "4 of 4", "same_strongest_shell": true, "mean_change_in_the_largest_principal_value_percent": 7}}, "host_crystal": {"space_group": "P6_3mc", "primitive_cell_Å": ["3.2354 0.0000 0.0000", "-1.6177 2.8020 0.0000", "0.0000 0.0000 5.2115"], "supercell_matrix": [[2, 4, -1], [1, -3, -1], [-4, -3, -1]], "nearest_image_Å": 12.4}, "run_times": ["a rough start in PBEsol or PBEsol+U, an HSE06 relaxation, and the couplings in HSE06 and then in the three other methods, and in PBEsol on a mesh, in VASP (140 atoms): 5,579 s on 32 vCPUs (Intel Xeon)."]}